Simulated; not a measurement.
{"formula": "Ca5Zn3", "space_group": "I4/mcm", "property": "surface energy and work function", "of": {"face": "(1 1 0)", "terminations": ["Zn, with 2 Ca at 0.66 Å beneath it as cut", "Ca4Zn2, with Zn at 1.25 Å beneath it as cut"]}, "method": {"name": "r²SCAN on a slab", "program": "dft", "known_error": "In our r²SCAN tests on four faces of Fe and Ni, work functions were 0.25 to 1.0 eV too low, and Fe's mean surface energy matched measurement; other magnets' are untested."}, "notes": ["The slab was started in the crystal's magnetic order, and no other was tried at the face.", "The surface stress is rough: in our test on one face of a metal, it went from 0.8 to 1.9 N/m with the mesh and the thickness.", "The cut breaks 21.1 Ca–Ca (3.67 to 4.18 Å), 16.4 Ca–Zn (3.14 to 3.29 Å) and 1.2 Zn–Zn (2.49 Å) bonds per nm², for the two new faces together.", "The slab's two sides differ, so its energy and stress are their means, and any pair of numbers is in the order of the terminations.", "The slab is bare and stoichiometric. A learned potential (PET-OMat) chose its cut and starting positions, from which r²SCAN relaxed it, with its middle held. A reconstruction may have been missed, and no other thickness was tried."], "caution": "The crystal's structure or ground state is in some doubt; see the notes after the results.", "structure": {"cell": {"a": 7.784, "c": 15.521}, "sites": [["Ca", "4c", 0, 0, 0], ["Ca", "16l", 0.1735, 0.6735, 0.1471], ["Zn", "4a", 0, 0, 0.25], ["Zn", "8h", 0.3868, 0.8868, 0]], "relaxed_in": "r²SCAN", "starting_structure": "a calculated one from the Materials Project", "slab": {"atoms": 32, "thickness_A": 11.0, "surface_cell": {"a": 9.51, "b": 9.51, "gamma": 109.3}}}, "values": {"mean_surface_energy_J_per_m2": 0.72, "work_function_eV": [3.17, 3.06], "mean_tensile_surface_stress_averaged_over_directions_N_per_m": 0.3, "outer_atoms_move_out_from_slab_middle_A": [{"Zn": -0.27}, {"Ca": -0.06, "Zn": -0.1}]}, "ground_state": {"method": "r²SCAN", "program": "dft", "energy_above_hull_meV_per_atom": 0, "magnetic_order": "ferromagnetic"}, "notes_on_the_results": {"notes": ["Another cut of this face gives 0.7 J/m², as the mean of its two sides.", "Another cut of this face gives 0.74 J/m².", "The remaining notes are on the crystal's structure and ground state.", "DFT often gives a metal weak moments that the real one lacks, so this one's may not be real."]}, "run_times": {"this_property": ["The learned potential PET-OMat, first guess at the structure, which DFT may not use (16 atoms): 8 s on 4 vCPUs (Intel Xeon).", "The learned potential PET-OMat, screening and relaxations of candidate slabs, 3 runs (at most 96 atoms): from 53 s (1 face) to 3.2 min (13 faces) on 16 vCPUs (Intel Xeon), summing to 5.1 min.", "r²SCAN relaxation in a fixed cell, 9 runs (spin-polarised, cell with vacuum): from 2.6 min (32 atoms, 25 k-points, 5 steps) to 25 min (64 atoms, 12 k-points, 4 steps) on 16 vCPUs (AMD EPYC), summing to 78 min.", "r²SCAN single point, 11 runs (spin-polarised): from 2.7 min (16 atoms, 432 k-points) to 20 min (64 atoms, 24 k-points, cell with vacuum) on 16 vCPUs (AMD EPYC), summing to 1.7 h.", "Together these used 49 vCPU-hours.", "These runs were for 7 cuts of its faces together."]}}